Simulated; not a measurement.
{"formula": "Cu2FeGeTe4", "space_group": "I-42m", "property": "orbital make-up of the electronic states", "method": {"name": "r²SCAN+rVV10, with Löwdin's projections of the states", "program": "our DFT code", "known_error": "In our tests on 61 crystals, our DFT code and VASP agreed within 0.05 eV on a centre and 1 point on a share nine times in ten, but another choice of orbitals often changes a share by 10 to 60% of itself, and typically moves a centre by 0.1 eV, or by 0.3 for an early metal's d and 0.7 for a metal's p."}, "notes": ["Our DFT code projects the states on free atoms' orbitals, made orthogonal by Löwdin's method, and our own script averages over energy, so counts and shares are approximate.", "A shell's centre is the mean energy of the middle 80% of its filled states, over all its element's atoms, and its marks are the means around their 10% and 90% points. Its count includes its share of the bonds, so a formally empty shell has one too.", "Energies are from the valence-band top, and states are counted down to −12 eV, or −17 for Ge 4s, Ge 4p, Te 5s and Te 5p. A shell may have gaps between its marks, so its centre is a mean and needn't be a level. Weight in a distant band can pull a mark far out, and the centre too.", "The shares of the highest filled and the lowest empty state are means over any states that are degenerate with them. Those within 0.3 eV can differ, since a flatter band nearby can outweigh that state.", "The rest of the states lies in shells that aren't named, such as most elements' outer s, or in no orbital, as between the atoms. Most metals' empty p shells aren't projected on, so their neighbours' counts and shares take in part of that weight.", "These states are calculated without spin–orbit coupling, which would split Te 5p.", "The remaining notes are on the crystal's structure and ground state.", "r²SCAN+rVV10 can choose the wrong magnetic order, or give one to a crystal that really has none."], "caution": "The crystal's structure or ground state is in some doubt; see the notes after the results.", "values": {"filled_shells": {"Cu 3d": {"electrons_per_atom": 9.8, "centre_eV": -2.56, "lower_mark_eV": -3.7, "upper_mark_eV": -1.3}, "Fe 3d": {"electrons_per_atom": 6.5, "centre_eV": -3.19, "lower_mark_eV": -4.7, "upper_mark_eV": -0.7}, "Ge 4s": {"electrons_per_atom": 1.5, "centre_eV": -9.44, "lower_mark_eV": -12.9, "upper_mark_eV": -4.9}, "Ge 4p": {"electrons_per_atom": 2.4, "centre_eV": null, "lower_mark_eV": null, "upper_mark_eV": -1.6}, "Te 5s": {"electrons_per_atom": 1.8, "centre_eV": -11.81, "lower_mark_eV": -12.9, "upper_mark_eV": -7.7}, "Te 5p": {"electrons_per_atom": 4.5, "centre_eV": -3.37, "lower_mark_eV": -5.6, "upper_mark_eV": -0.9}}, "shares_within_0.3_eV_of_the_valence_band_top_percent": {"Te 5p": 55, "Cu 3d": 21, "Fe 3d": 16, "Ge 4p": 2, "Te 5s": 1, "the rest": 4}, "shares_within_0.3_eV_of_the_conduction_band_bottom_percent": {"Te 5p": 39, "Fe 3d": 34, "Ge 4s": 9, "Cu 3d": 7, "Ge 4p": 3, "Te 5s": 2, "the rest": 6}, "shares_of_the_highest_filled_state_percent": {"Te 5p": 60, "Cu 3d": 20, "Fe 3d": 11, "Ge 4p": 3, "Te 5s": 2, "the rest": 4}, "shares_of_the_lowest_empty_state_percent": {"Te 5p": 45, "Fe 3d": 18, "Ge 4s": 15, "Cu 3d": 8, "Te 5s": 4, "Ge 4p": 2, "the rest": 7}}, "structure": {"cell": {"a": 6.002, "c": 11.783}, "sites": [["Cu", "4d", 0, 0.5, 0.25], ["Fe", "2a", 0, 0, 0], ["Ge", "2b", 0, 0, 0.5], ["Te", "8i", 0.2468, 0.2468, 0.1311]], "relaxed_in": "r²SCAN+rVV10", "starting_structure": "a calculated one from the Alexandria database"}, "ground_state": {"method": "r²SCAN+rVV10", "program": "our DFT code", "energy_above_hull_meV_per_atom": 39, "magnetic_order": "antiferromagnetic"}, "notes_on_the_results": {"notes": ["Part of Ge 4p lies far down, among the s bands, which pull its lower mark down to −11.8 eV, and can pull its centre too, which comes out at −4.82 eV, so neither is given as a value.", "The remaining notes are on the crystal's structure and ground state.", "Calculated moments can open a gap as narrow as this crystal's in one that is really a metal, as r²SCAN's do in TaSe₂, though a real gap may also be wider."]}, "run_times": {"this_property": ["Our DFT code, r²SCAN+rVV10 single point with density of states (16 atoms, 6×6×6 k-mesh, 11×11×11 k-mesh for the density of states, spin-polarised): 6.2 min on 16 vCPUs (AMD EPYC)."]}}